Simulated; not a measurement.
{"material": "amorphous Hf₅₆Zr₃₆Sr₈ oxynitride with 45% N", "family": "amorphous high-κ oxides", "design": {"base": "Hf", "second": "Sr", "second_percent": 8, "third": "Zr", "third_percent": 36, "fourth": null, "fourth_percent": 0, "nitrogen": 45}, "nominal_atomic_percent": {"Hf": 21.81, "N": 27.47, "O": 33.58, "Sr": 3.12, "Zr": 14.02}, "method": "One cell of this glass, which learned potentials quenched from the melt and DFT then relaxed. One cell's values scatter about the glass's. Springs kept the hot anions from pairing. So fast a quench leaves more disorder than a real glass has, and the composition may really crystallise or unmix. VASP then calculated the cells in r²SCAN+rVV10 at one k-point, without spin. A cell counts as relaxed if no force is over 0.15 eV/Å. A learned potential proposes how the ions follow a strain or a field, and directions in which it slides are pinned. That can leave one cell's modulus a fifth too high. The moduli are Voigt's averages, an upper bound. Neighbours are counted within 1.32 times the cation's usual distance to its three nearest anions, and their means are over the cations. The mean bond length averages each kind of bond's median. The formation energy is from the elements' crystals and molecules, whose runs had their own cutoff and k-meshes, with no correction. The electrons' responses are plain r²SCAN's. The spectrum is of independent electrons on a finer mesh, with the empty bands raised by HSE06's shift. Tauc's line is fitted where α is 30,000 to 200,000 per cm, and no gap is given where it ends well below the cells' lowest transitions. The index is at 633 nm, from ε∞ in a finite field, with that spectrum's dispersion.", "check_against_measurements": {"summary": "Against measurements on dense films and bulk glasses of oxides and oxynitrides, this method's mean error, and its root-mean-square error in a change, were: density 1% low and 5% (45 cases); Young's modulus 18% low and 21% (29 cases); index 1% high and 3% (34 cases); dielectric constant κ 3% low and 37% (76 cases); Tauc gap 13% low and 23% (31 cases, and 1 with no value). Over amorphous materials of all sorts, they were 1% high and 2% for 50 bond lengths, and 1% high and 13% for 53 coordination numbers. No formation energy or thermal conductivity was compared.", "properties": {"density": {"bar": "met", "least_change_taken_as_resolved": "12%"}, "Young's modulus": {"bar": "missed, with an error in a change of 21% (23% among films), against a bar of 11% and 64% for predicting no change", "least_change_taken_as_resolved": "26%"}, "refractive index": {"bar": "missed, with an error in a change of 4.1% among films, against a bar of 3.5% and 19% for predicting no change", "least_change_taken_as_resolved": "7%"}, "dielectric constant κ": {"bar": "missed, with an error in a change of 37% (45% among films), against a bar of 15% and 90% for predicting no change", "least_change_taken_as_resolved": "57%"}, "Tauc gap": {"bar": "missed, with an error in a change of 23%, against a bar of 9% and 39% for predicting no change", "least_change_taken_as_resolved": "26%"}, "mean bond length": {"bar": "missed, with an error in a change of 2.7% among films, against a bar of 2% and 22% for predicting no change", "least_change_taken_as_resolved": "4%"}, "mean coordination number": {"bar": "missed, with an error in a change of 13% (15% among films), against a bar of 10% and 69% for predicting no change", "least_change_taken_as_resolved": "17%"}}}, "known_limit": "In the comparison with measurements, five of nine films with much La or Zr had a calculated κ of 1.6 to 1.8 times the measured one, though two of LaLuO₃ had a third too little. So a rise in κ that comes from adding either may not be real.", "atoms_in_the_cell": {"Hf": 22, "N": 28, "O": 34, "Sr": 4, "Zr": 14}, "density_g_per_cm3": 7.952, "youngs_modulus_gpa": 155.247, "mean_coordination": 6.1, "mean_bond_length_angstrom": 2.21, "formation_energy_ev_per_atom": -2.74, "static_dielectric_constant": 24.062, "refractive_index": 2.447, "tauc_gap_ev": 3.236, "bulk_modulus_gpa": 151.465, "shear_modulus_gpa": 58.4, "electronic_dielectric_constant": 5.611, "hse06_gap_between_levels_at_gamma_ev": 3.409, "failures": [], "structure_from_the_learned_potential": {"cubic_cell_side_angstrom": 11.067, "positions_angstrom": {"Hf": [[7.199, 5.846, 7.432], [8.24, 2.329, 7.159], [10.941, 1.642, 2.617], [5.112, 2.58, 3.07], [3.263, 9.954, 6.862], [3.305, 6.906, 8.174], [8.158, 1.497, 1.369], [0.545, 8.816, 8.849], [10.154, 5.895, 8.535], [10.999, 0.907, 6.765], [5.908, 8.155, 5.814], [3.471, 8.002, 3.682], [3.388, 5.163, 5.03], [7.866, 0.292, 4.535], [6.444, 5.237, 4.077], [9.226, 4.739, 2.233], [2.966, 2.31, 0.843], [1.415, 3.929, 7.143], [2.803, 1.284, 8.728], [5.002, 2.24, 6.295], [4.642, 4.029, 8.992], [8.776, 9.365, 6.957]], "N": [[1.451, 3.819, 0.497], [2.407, 5.832, 6.704], [10.596, 3.53, 3.231], [10.333, 6.336, 4.264], [1.849, 1.94, 2.585], [4.894, 6.748, 4.426], [8.303, 5.443, 9.187], [7.476, 10.569, 8.61], [2.286, 6.093, 3.486], [9.251, 2.111, 9.058], [7.361, 9.404, 4.985], [4.241, 1.423, 4.611], [4.44, 0.502, 7.608], [7.435, 6.573, 5.418], [10.922, 5.686, 1.475], [0.839, 10.175, 2.38], [5.154, 3.96, 5.01], [3.338, 3.093, 7.536], [0.503, 4.547, 9.134], [6.404, 2.801, 8.217], [9.081, 0.409, 6.174], [9.261, 0.268, 2.96], [7.313, 7.966, 7.607], [1.654, 11.029, 5.94], [1.849, 3.677, 4.998], [8.714, 3.443, 0.789], [10.311, 7.807, 7.548], [4.599, 8.425, 7.656]], "O": [[8.346, 4.264, 6.638], [7.845, 6.4, 2.528], [3.354, 5.455, 9.802], [10.753, 7.079, 10.047], [9.706, 8.286, 2.236], [10.238, 1.225, 0.616], [5.23, 5.673, 7.843], [6.111, 4.246, 2.383], [5.897, 4.38, 10.532], [6.265, 7.768, 10.708], [4.19, 8.64, 2.006], [6.817, 1.322, 2.878], [8.224, 10.558, 0.483], [0.948, 2.011, 8.256], [6.907, 1.707, 5.69], [10.047, 8.872, 5.205], [5.034, 10.359, 10.21], [1.887, 7.368, 1.078], [1.473, 8.39, 4.39], [2.148, 10.374, 8.729], [2.118, 7.705, 9.615], [0.117, 1.161, 4.562], [10.654, 9.744, 10.512], [4.158, 2.185, 10.017], [10.472, 2.844, 6.445], [1.851, 8.377, 7.14], [6.977, 1.596, 10.812], [10.371, 10.447, 8.115], [1.749, 1.283, 10.592], [10.909, 5.367, 6.667], [4.472, 1.253, 1.619], [4.186, 9.287, 5.111], [3.61, 3.814, 2.15], [8.238, 4.161, 4.009]], "Sr": [[5.808, 10.259, 1.447], [2.568, 9.613, 0.31], [8.529, 7.224, 0.171], [4.869, 5.966, 0.972]], "Zr": [[7.681, 3.595, 10.06], [0.202, 2.737, 10.201], [8.648, 7.588, 4.072], [6.074, 8.839, 9.088], [9.904, 4.375, 5.116], [1.484, 4.264, 2.675], [5.881, 0.859, 9.202], [0.35, 10.153, 4.349], [0.556, 7.25, 2.58], [0.517, 7.202, 5.948], [10.118, 10.066, 1.417], [1.274, 5.852, 10.809], [9.112, 0.136, 9.69], [2.26, 1.691, 4.608]]}}, "structure_relaxed_by_dft": {"cubic_cell_side_angstrom": 11.067, "positions_angstrom": {"Hf": [[7.175, 5.843, 7.439], [8.269, 2.337, 7.153], [10.864, 1.751, 2.614], [5.134, 2.579, 3.067], [3.263, 9.971, 6.875], [3.295, 6.914, 8.192], [8.15, 1.477, 1.346], [0.536, 8.825, 8.823], [10.141, 5.887, 8.508], [11.015, 0.901, 6.723], [5.894, 8.151, 5.829], [3.478, 8.002, 3.704], [3.396, 5.161, 5.069], [7.856, 0.291, 4.556], [6.443, 5.259, 4.054], [9.224, 4.794, 2.223], [2.949, 2.289, 0.847], [1.397, 3.912, 7.156], [2.81, 1.312, 8.744], [4.997, 2.256, 6.284], [4.639, 4.046, 9.021], [8.775, 9.368, 6.948]], "N": [[1.434, 3.818, 0.52], [2.381, 5.843, 6.718], [10.622, 3.625, 3.246], [10.33, 6.383, 4.256], [1.785, 1.809, 2.537], [4.886, 6.743, 4.461], [8.292, 5.449, 9.2], [7.487, 10.573, 8.605], [2.272, 6.107, 3.553], [9.258, 2.104, 9.07], [7.38, 9.403, 5.041], [4.265, 1.405, 4.597], [4.437, 0.519, 7.621], [7.437, 6.577, 5.422], [10.916, 5.76, 1.462], [0.865, 9.776, 2.316], [5.178, 3.957, 5.004], [3.344, 3.111, 7.579], [0.492, 4.53, 9.123], [6.416, 2.834, 8.247], [9.075, 0.433, 6.174], [9.306, 0.227, 2.971], [7.304, 7.961, 7.618], [1.665, 11.013, 5.88], [1.902, 3.629, 5.021], [8.773, 3.416, 0.81], [10.3, 7.807, 7.518], [4.587, 8.439, 7.668]], "O": [[8.365, 4.295, 6.663], [7.808, 6.403, 2.528], [3.362, 5.48, 9.817], [10.743, 7.064, 10.016], [9.611, 8.277, 2.193], [10.235, 1.18, 0.621], [5.202, 5.691, 7.838], [6.092, 4.25, 2.362], [5.907, 4.421, 10.552], [6.216, 7.77, 10.707], [4.237, 8.612, 2.024], [6.85, 1.318, 2.888], [8.204, 10.541, 0.464], [0.948, 2.006, 8.216], [6.901, 1.712, 5.729], [10.07, 8.933, 5.194], [5.026, 10.379, 10.219], [2.024, 7.239, 1.107], [1.51, 8.385, 4.452], [2.134, 10.397, 8.709], [2.098, 7.72, 9.636], [0.106, 1.161, 4.527], [10.618, 9.713, 10.482], [4.145, 2.212, 10.042], [10.453, 2.845, 6.425], [1.866, 8.372, 7.168], [6.954, 1.621, 10.832], [10.38, 10.443, 8.072], [1.725, 1.308, 10.579], [10.932, 5.361, 6.654], [4.477, 1.255, 1.626], [4.199, 9.28, 5.133], [3.563, 3.762, 2.21], [8.237, 4.171, 3.996]], "Sr": [[5.81, 10.27, 1.461], [2.619, 9.521, 0.3], [8.506, 7.265, 0.134], [4.823, 6.028, 0.959]], "Zr": [[7.672, 3.615, 10.078], [0.181, 2.735, 10.189], [8.652, 7.611, 4.065], [6.061, 8.851, 9.089], [9.889, 4.418, 5.119], [1.503, 4.32, 2.679], [5.89, 0.862, 9.195], [0.359, 10.135, 4.28], [0.584, 7.342, 2.556], [0.567, 7.198, 5.948], [10.119, 10.047, 1.405], [1.257, 5.868, 10.808], [9.143, 0.115, 9.678], [2.276, 1.64, 4.537]]}}, "run_times": ["melt and quench on the learned potential PET-MAD-S 1.6 (with VASP's single points, to correct its pressure), 6 runs (100 to 103 atoms): 10,131 to 13,325 s each on 4 vCPUs (AMD EPYC).", "r²SCAN+rVV10 relaxation in VASP, 6 runs (100 to 103 atoms): 281 to 1,862 s each on 16 vCPUs (AMD EPYC, Intel Xeon).", "r²SCAN response to a field in VASP, 4 runs (100 to 103 atoms): 1,172 to 2,588 s each on 16 vCPUs (AMD EPYC, Intel Xeon).", "r²SCAN+rVV10 force constants in VASP, 4 runs (100 to 103 atoms): 473 to 819 s each on 16 vCPUs (AMD EPYC).", "r²SCAN+rVV10 elastic constants in VASP, 6 runs (100 to 103 atoms): 718 to 1,952 s each on 16 vCPUs (AMD EPYC, Intel Xeon).", "HSE06 levels in VASP, 4 runs (100 to 103 atoms): 171 to 562 s each on 16 vCPUs (AMD EPYC, Intel Xeon).", "r²SCAN optical spectrum in VASP, 4 runs (100 to 103 atoms): 710 to 1,442 s each on 16 vCPUs (AMD EPYC, Intel Xeon)."]}